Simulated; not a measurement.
{"formula": "ZnMnAl4Se8", "space_group": "P-4", "property": "surface energy and band edges", "of": {"face": "(1 0 1)", "terminations": ["2 Se, with 2 Al at 0.58 Å beneath it as cut", "2 Se, with ZnMn at 0.65 Å beneath it as cut"]}, "method": {"name": "r²SCAN+rVV10 on a slab", "program": "dft"}, "notes": ["The cut breaks 2.9 Al–Se (2.40 Å), 1.5 Mn–Se (2.52 Å) and 1.5 Zn–Se (2.47 Å) bonds per nm², for the two new faces together.", "The slab's two sides differ, so its energy and stress are their means, and any pair of numbers is in the order of the terminations.", "The slab is bare and stoichiometric. A learned potential (PET-OMat) chose its cut.", "The remaining notes are on the crystal's structure and ground state.", "Without a U, the gap in r²SCAN+rVV10 of a compound with moments on an open d shell can be several times too narrow.", "r²SCAN+rVV10 can choose the wrong magnetic order, or give one to a crystal that really has none."], "caution": "Some of these results are doubtful; see the notes after them.", "structure": {"cell": {"a": 5.595, "c": 10.819}, "sites": [["Zn", "1a", 0, 0, 0], ["Mn", "1d", 0.5, 0.5, 0.5], ["Al", "1b", 0, 0, 0.5], ["Al", "1c", 0.5, 0.5, 0], ["Al", "2g", 0, 0.5, 0.2479], ["Se", "4h", 0.2334, 0.2468, 0.6348], ["Se", "4h", 0.2481, 0.7372, 0.8689]], "relaxed_in": "r²SCAN+rVV10", "starting_structure": "a calculated one, made by putting other elements into a structure from the Materials Project or the Crystallography Open Database and relaxing it with the learned potential PET-OMat", "slab": {"atoms": 84, "thickness_A": 29.8, "surface_cell": {"a": 5.6, "b": 12.18, "gamma": 90.0}}}, "values": {"mean_surface_energy_J_per_m2": null, "ionisation_energy_eV": null, "electron_affinity_eV": null}, "ground_state": {"method": "r²SCAN+rVV10", "program": "dft", "energy_above_hull_meV_per_atom": 1, "magnetic_order": "antiferromagnetic"}, "notes_on_the_results": {"notes": ["As cut, the slab has an electric field inside, from a polar cut or from charge that passes between its sides, and it wasn't relaxed. Another termination of this face needn't have one. Such a field tilts a slab's levels, and makes its energy depend on its thickness. So its figures are unreliable, and none is given as a value."], "on_the_method": {"known_error": "None applies, since it gives no value."}}, "run_times": {"this_property": ["The learned potential PET-OMat, first guess at the structure, which DFT may not use (28 atoms): 8 s on 4 vCPUs (Intel Xeon).", "The learned potential PET-OMat, screening and relaxations of candidate slabs, 5 runs: from 70 s (at most 96 atoms, 1 face) to 6.1 min (at most 167 atoms, 5 faces) on 16 vCPUs, summing to 14 min.", "r²SCAN+rVV10 single point, 24 runs (spin-polarised): from 15 s (28 atoms, 20 k-points) to 31 min (84 atoms, 50 k-points, cell with vacuum) on 16 vCPUs (AMD EPYC), summing to 96 min.", "r²SCAN+rVV10 single point (140 atoms, 25 k-points, spin-polarised, cell with vacuum): 19 min on 32 vCPUs (Intel Xeon).", "r²SCAN+rVV10 relaxation in a fixed cell, 6 runs (4 k-points, spin-polarised, cell with vacuum): from 66 s (56 atoms, 5 steps) to 8.6 min (140 atoms, 10 steps) on 16 vCPUs (AMD EPYC), summing to 21 min.", "r²SCAN+rVV10 single point with band energies, 4 runs (spin-polarised): from 12 s (28 atoms, 12 k-points, bands at 1 k-point) to 12 min (140 atoms, 4 k-points, bands at 14 k-points, cell with vacuum) on 16 vCPUs (AMD EPYC), summing to 26 min.", "HSE06 single point with band energies (28 atoms, 12 k-points, bands at 4 k-points, spin-polarised): 91 s on 32 vCPUs (AMD EPYC).", "HSE06 single point, 3 runs (spin-polarised, cell with vacuum): from 3.5 min (84 atoms, 1 k-point) to 6.9 min (56 atoms, 4 k-points) on 16 vCPUs (AMD EPYC), summing to 14 min.", "Together these used 57 vCPU-hours.", "These runs were for 6 cuts of its faces together."]}}